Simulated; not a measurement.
{"material": "amorphous Ge₀.₇Sm₀.₃O₁.₈₅ on GaN", "family": "amorphous insulators on GaN and silicon carbide", "design": {"channel": "GaN", "host": "Ge", "guest": "Sm", "share": 0.3, "nitrogen": 0}, "what": "band alignment of amorphous Ge₀.₇Sm₀.₃O₁.₈₅ on GaN(0001)", "method": "The line-up is the mean of 10 stacks in r²SCAN, and the insulator's edges are the median of 6 vibrating cells in dielectric-dependent PBE0. All were quenched with the learned potential PET-MAD. The channel's edges are HSE06's, with spin–orbit coupling. The code is our DFT code, but for the channel's lattice and spin–orbit shift and the permittivity, which are VASP's. The interfaces are abrupt, with no interlayer. A stack has a gap if r²SCAN gives it over 0.3 eV at its one k-point. The others are averaged in, and the barriers are unsound if they are the majority. The optical permittivity is from r²SCAN in VASP.", "check_against_measurements": {"summary": "Barriers for holes were compared with 18 photoemission values from three groups, mostly of simple oxides on GaN. A change of insulator within one group's values was 0.63 eV off, against 1.03 eV for predicting no change, but among the metal oxides alone it was hardly better than predicting no change. Barriers for electrons failed the same check (1.6 eV off, no better than no change), and oxynitrides, the interface's own dipole and the other properties are unchecked.", "properties": {"barrier for holes": {"bar": "missed, with an error in a change of 0.63 eV, where 0.5 was allowed and predicting no change gives 1.03", "least_change_taken_as_resolved": "0.65 eV"}}, "failed": {"barrier for electrons": "an error in a change of 1.63 eV, against a bar of 0.50 and 1.60 for predicting no change"}}, "known_limit": "Against 12 measured cases on GaN and SiC, ten of this method's conduction edges were within about 0.8 eV, as often high as low. MgO's was about 3 eV too low, and that of an oxide of Al and Ti 1.5 eV too high. So a change in the barrier for electrons between insulators was no better than predicting none. Where our DFT code holds a lanthanide's 4f shell in the core, it uses pslibrary's PAW files with an added f projector. That projector was set by agreement with VASP, so a repeat in VASP isn't wholly independent.", "caveats": ["The learned potential treated Sm as Y. DFT has Sm with its 4f shell in the core, so the edges leave out any 4f levels.", "By our own rule, a cell is partly crystallised if its cations' strongest Bragg peak is over half a perfect crystal's. Glassy ones have 0.15 to 0.4 of it, and some lie between.", "The hybrid's gaps of these glasses can miss those of real films by about 2 eV either way. Silica's is 9.9 eV against a measured 8.9 (Afanas'ev and Stesmans, 2000), and MgO's barriers on GaN are 2.3 eV for holes and 0.1 for electrons, against a measured 1.2 and 2.8 (Supardan and colleagues, 2019)."], "percent_of_stacks_with_a_gap": 100.0, "channel_gap_ev": 3.154, "values": {"electron_barrier_ev": 1.355, "hole_barrier_ev": 1.381, "insulator_gap_ev": 5.89, "density_g_cm3": 4.871, "optical_permittivity": 3.056}, "standard_errors_of_sampling": {"electron_barrier_ev": 0.115, "hole_barrier_ev": 0.143, "insulator_gap_ev": 0.129, "density_g_cm3": 0.072, "optical_permittivity": 0.034}, "partly_crystallised_but_counted_with_the_rest": {"stacks": "0 of 10", "cells_of_the_glass": "0 of 6"}, "definitions": "The barrier for holes is the channel's valence edge less the insulator's, and that for electrons is the insulator's conduction edge less the channel's. By our own rule, the glass's valence edge passes over one filled level for every 20 anions, which in oxides usually puts it 0.2 to 0.7 eV under the highest, and with nitrogen can put it further. Its conduction edge passes over up to as many empty levels that are spread over fewer than ten atoms.", "run_times": ["r²SCAN and HSE06 on the channel's crystal in our DFT code (4 atoms): 11 s on 16 vCPUs (Intel Xeon).", "melt, quench and vibrations of the glass with PET-MAD, 6 runs (114 atoms): 2,715 to 2,934 s each on 4 vCPUs (AMD EPYC).", "r²SCAN relaxation of the glass in our DFT code, 6 runs (114 atoms): 329 to 1,053 s each on 16 vCPUs (Intel Xeon).", "levels of the glass in our DFT code, once with HSE06 and twice with dielectric-dependent PBE0, 6 runs (114 atoms): 584 to 788 s each on 16 vCPUs (Intel Xeon).", "melt and quench of the insulator on the channel with PET-MAD, 10 runs (291 atoms): 1,338 to 1,993 s each on 16 vCPUs (AMD EPYC).", "r²SCAN relaxation of the stack in our DFT code, 10 runs (381 atoms): 588 to 1,429 s each on 16 vCPUs (Intel Xeon)."]}